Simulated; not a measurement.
{"formula": "Ag2ZnAlF7", "space_group": "Imma", "property": "phonon spectrum", "method": {"name": "harmonic phonons by finite displacements in r²SCAN", "program": "Our DFT code for the forces and phonopy 4.13 for the interpolation, with our own scripts for the force constants and sums", "known_error": "In our tests of r²SCAN, 11 of 136 crystals with a measured structure had an imaginary mode, and in 7 crystals whose lowest mode was at 20i to 73i cm⁻¹, VASP's lay within 9 cm⁻¹ of it."}, "notes": ["The force constants are from frozen waves at 5 distinct wavevectors, on a superlattice that is at least 14 Å across.", "The LO–TO splitting is from Born charges and ε∞ found by perturbation theory in our DFT code with r²SCAN.", "The optical frequencies at Γ are without the shift of the longitudinal modes.", "The zone's boundary is listed only where a wave doubles the cell.", "The dispersion's lines are in the reciprocal axes of the conventional cell, and run from Γ up to the wave that doubles the primitive cell. A point with * is interpolated, which is least sure for the lowest branches, and can make a real mode imaginary. At ζ = 0 the longitudinal modes have their shift for that direction.", "A negative frequency is an imaginary one.", "Wavevectors q are in the reciprocal axes of the conventional cell. After ≡ comes the shortest equivalent one.", "The remaining notes are on the crystal's structure and ground state.", "r²SCAN puts Cu's and Ag's filled d levels too high, so such a compound's gap is typically 1 to 2 eV too narrow, and can close."], "caution": "Some of these results are doubtful; see the notes after them.", "values": {"has_imaginary_modes": true, "most_imaginary_frequency_cm-1": -25, "most_imaginary_at": "q = (1/2, 0, 1/2)", "highest_frequency_cm-1": 681, "optical_frequencies_at_gamma_cm-1": [-16, -12, -4, 42, 47, 52, 64, 67, 68, 71, 84, 86, 95, 108, 133, 133, 133, 136, 137, 138, 142, 150, 161, 162, 167, 170, 179, 204, 206, 215, 231, 242, 245, 250, 267, 280, 280, 287, 306, 325, 328, 336, 339, 343, 359, 364, 389, 400, 412, 419, 420, 427, 443, 446, 530, 530, 538, 571, 599, 602, 607, 617, 621], "highest_longitudinal_frequency_at_gamma_cm-1": 681, "frequencies_at_zone_boundary_cm-1": {"q = (1/2, 0, 1/2)": [-25, 10, 19, 38, 39, 46, 54, 54, 59, 66, 76, 77, 83, 97, 97, 98, 120, 122, 129, 131, 134, 137, 146, 152, 154, 165, 167, 182, 186, 203, 205, 208, 221, 221, 245, 250, 251, 267, 268, 291, 296, 299, 317, 324, 335, 336, 356, 362, 384, 387, 388, 395, 424, 425, 438, 442, 449, 507, 531, 556, 581, 586, 600, 616, 621, 681], "q = (0, 0, 1) ≡ (0, 1, 0)": [-15, -5, 20, 25, 38, 50, 58, 60, 62, 78, 80, 81, 88, 90, 93, 113, 115, 119, 122, 128, 138, 145, 149, 151, 155, 157, 167, 198, 200, 215, 218, 219, 221, 222, 224, 227, 239, 260, 295, 301, 302, 307, 310, 312, 334, 352, 361, 366, 379, 381, 397, 411, 412, 413, 414, 446, 458, 477, 519, 559, 581, 591, 592, 596, 664, 677], "q = (1/2, 1/2, 0)": [6, 6, 43, 43, 49, 49, 52, 52, 66, 66, 79, 79, 89, 89, 103, 103, 112, 112, 120, 120, 134, 134, 142, 142, 157, 157, 174, 174, 198, 198, 218, 218, 230, 230, 236, 236, 257, 257, 276, 276, 308, 308, 312, 312, 335, 335, 358, 358, 385, 385, 401, 401, 419, 419, 451, 451, 468, 468, 534, 534, 588, 588, 612, 612, 653, 653], "q = (0, 1/2, 1/2)": [6, 21, 23, 33, 35, 49, 50, 53, 56, 59, 68, 76, 83, 97, 109, 114, 115, 116, 118, 127, 133, 148, 149, 153, 155, 157, 168, 178, 199, 200, 203, 207, 218, 220, 231, 238, 243, 264, 273, 306, 308, 312, 313, 316, 341, 341, 353, 364, 368, 391, 398, 405, 414, 418, 421, 447, 469, 483, 541, 557, 581, 597, 610, 620, 638, 643]}, "dispersion_cm-1": {"(ζ, 0, 0)": {"ζ = 0": [-16, -11, -4, 0, 0, 0, 42, 47, 52, 64, 68, 68, 71, 84, 86, 97, 108, 133, 133, 133, 136, 138, 139, 142, 150, 161, 167, 170, 179, 194, 204, 215, 230, 231, 242, 245, 253, 267, 280, 280, 287, 306, 325, 328, 336, 339, 343, 359, 364, 389, 400, 412, 419, 420, 432, 446, 478, 530, 530, 538, 571, 599, 602, 607, 617, 681], "ζ = 1/2*": [-20, -4, 12, 35, 48, 53, 54, 59, 66, 68, 74, 77, 84, 95, 104, 106, 107, 109, 116, 125, 128, 141, 145, 151, 153, 168, 175, 186, 192, 193, 194, 218, 224, 236, 239, 248, 251, 261, 272, 291, 295, 301, 319, 324, 328, 339, 358, 360, 380, 387, 392, 398, 422, 435, 442, 444, 461, 490, 524, 543, 581, 591, 597, 612, 643, 675], "ζ = 1": [-15, -5, 20, 25, 38, 50, 58, 60, 62, 78, 80, 81, 88, 90, 93, 113, 115, 119, 122, 128, 138, 145, 149, 151, 155, 157, 167, 198, 200, 215, 218, 219, 221, 222, 224, 227, 239, 260, 295, 301, 302, 307, 310, 312, 334, 352, 361, 366, 379, 381, 397, 411, 412, 413, 414, 446, 458, 477, 519, 559, 581, 591, 592, 596, 664, 677]}, "(0, ζ, 0)": {"ζ = 0": [-16, -12, -4, 0, 0, 0, 47, 49, 52, 64, 67, 68, 71, 84, 95, 95, 108, 133, 133, 136, 137, 138, 138, 142, 150, 161, 162, 167, 170, 204, 206, 209, 215, 231, 242, 245, 250, 280, 280, 287, 306, 312, 325, 328, 336, 339, 343, 359, 364, 389, 408, 412, 419, 420, 427, 443, 446, 530, 536, 538, 571, 599, 607, 617, 621, 666], "ζ = 1/12*": [-16, -11, -3, 8, 10, 13, 47, 49, 52, 64, 68, 69, 70, 85, 96, 96, 109, 131, 133, 133, 138, 138, 141, 142, 150, 161, 162, 163, 174, 204, 205, 208, 216, 232, 241, 245, 249, 280, 281, 287, 306, 312, 325, 328, 336, 339, 343, 359, 364, 389, 408, 412, 418, 420, 428, 443, 446, 530, 536, 537, 572, 599, 607, 618, 620, 666], "ζ = 1/2*": [-13, 12, 21, 36, 43, 44, 51, 52, 62, 64, 68, 75, 85, 95, 100, 113, 114, 121, 122, 126, 130, 136, 144, 146, 149, 153, 174, 178, 194, 198, 203, 216, 220, 232, 237, 243, 250, 256, 293, 294, 301, 305, 320, 320, 336, 352, 356, 358, 364, 397, 400, 406, 410, 413, 427, 444, 457, 499, 525, 547, 580, 596, 596, 610, 645, 671], "ζ = 1": [-15, -5, 20, 25, 38, 50, 58, 60, 62, 78, 80, 81, 88, 90, 93, 113, 115, 119, 122, 128, 138, 145, 149, 151, 155, 157, 167, 198, 200, 215, 218, 219, 221, 222, 224, 227, 239, 260, 295, 301, 302, 307, 310, 312, 334, 352, 361, 366, 379, 381, 397, 411, 412, 413, 414, 446, 458, 477, 519, 559, 581, 591, 592, 596, 664, 677]}, "(0, 0, ζ)": {"ζ = 0": [-16, -12, 0, 0, 0, 26, 42, 52, 58, 64, 67, 68, 71, 84, 86, 95, 111, 133, 133, 133, 136, 137, 138, 150, 150, 162, 167, 170, 177, 179, 204, 206, 215, 231, 245, 248, 250, 267, 280, 280, 293, 322, 325, 328, 336, 339, 343, 364, 373, 389, 400, 417, 419, 420, 427, 443, 446, 530, 538, 571, 583, 599, 602, 617, 621, 636], "ζ = 1/2*": [8, 21, 26, 31, 40, 40, 47, 51, 57, 60, 60, 82, 98, 101, 103, 106, 109, 110, 112, 135, 140, 142, 146, 154, 155, 158, 185, 186, 192, 196, 196, 208, 212, 219, 229, 237, 250, 254, 294, 297, 302, 311, 318, 327, 329, 347, 354, 361, 370, 387, 391, 412, 416, 424, 424, 444, 445, 505, 532, 576, 581, 594, 598, 607, 646, 648], "ζ = 1": [-15, -5, 20, 25, 38, 50, 58, 60, 62, 78, 80, 81, 88, 90, 93, 113, 115, 119, 122, 128, 138, 145, 149, 151, 155, 157, 167, 198, 200, 215, 218, 219, 221, 222, 224, 227, 239, 260, 295, 301, 302, 307, 310, 312, 334, 352, 361, 366, 379, 381, 397, 411, 412, 413, 414, 446, 458, 477, 519, 559, 581, 591, 592, 596, 664, 677]}}, "density_of_states": {"bin_width_cm-1": 40, "percent_of_modes": [5, 11, 10, 11, 7, 8, 5, 7, 6, 6, 5, 4, 1, 3, 4, 3, 2, 0], "percent_imaginary": 1.0}, "mean_frequency_cm-1": null, "zero_point_energy_meV_per_atom": null, "vibrational_entropy_J_per_K_mol_atoms": null, "isochoric_heat_capacity_J_per_K_mol_atoms": null}, "structure": {"cell": {"a": 7.204, "b": 10.119, "c": 7.611}, "sites": [["Ag", "4a", 0, 0, 0], ["Ag", "4c", 0.25, 0.25, 0.25], ["Zn", "4d", 0.25, 0.25, 0.75], ["Al", "4b", 0, 0, 0.5], ["F", "4e", 0, 0.25, 0.8639], ["F", "8h", 0, 0.0868, 0.2893], ["F", "16j", 0.1801, 0.1105, 0.5718]], "relaxed_in": "r²SCAN", "starting_structure": "a calculated one from the Materials Cloud three-dimensional crystals database, as copied in the data set Massive Atomic Diversity"}, "ground_state": {"method": "r²SCAN", "program": "our DFT code", "energy_above_hull_meV_per_atom": 1, "magnetic_order": "none"}, "notes_on_the_results": {"notes": ["There are imaginary modes at 3 of the 5 wavevectors that were calculated. The lowest calculated mode is 25i cm⁻¹ at q = (1/2, 0, 1/2). It has 52% of its kinetic energy on F and 47% on Ag. F moves furthest. So the crystal would distort at 0 K, unless zero-point motion prevents it. Heat can make such a structure stable, which harmonic phonons can't show.", "The sums over the modes don't count as values, since they need every mode to be real. With every imaginary mode, which is 1.0% of all, taken as a real one of the same size, the sums over the zone give a mean frequency of 259 cm⁻¹, a zero-point energy of 48.2 meV per atom, and at 298 K an entropy of 30.0 and a heat capacity of 21.2 J/(K·mol of atoms)."]}, "run_times": {"this_property": ["Our DFT code, r²SCAN single point (22 atoms, 128 k-points): 32 s on 4 vCPUs (AMD EPYC).", "Our DFT code, r²SCAN single point, 92 runs: from 17 s (22 atoms, 128 k-points) to 1.7 min (44 atoms, 64 k-points) on 16 vCPUs, summing to 59 min.", "Our DFT code, r²SCAN DFPT permittivity and Born charges with their ground state (22 atoms, 72 k-points, further k-points of its own for the field's response): 35 s on 16 vCPUs (AMD EPYC).", "phonopy, phonon spectrum and thermal properties from given force constants (22 atoms): 6 s on 4 vCPUs (AMD EPYC).", "phonopy, phonon density of states from given force constants (22 atoms): 3 s on 4 vCPUs (AMD EPYC).", "phonopy, phonon dispersion from given force constants (22 atoms): 2 s on 4 vCPUs (AMD EPYC).", "Together these used 16 vCPU-hours."]}}